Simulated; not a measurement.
{"formula": "BaHf(BO3)2", "space_group": "R-3c", "property": "point defect", "of": {"defect": "O vacancy"}, "method": {"name": "DD-RSH-CAM supercell at one k-point, with the atoms held where r²SCAN left them after a search in PBEsol, and corrected for its size", "program": "VASP 6.6.1, with our DFT code for the band gap and the permittivities, and pydefect 0.10.1 for the correction", "known_error": "Seven anion vacancies' levels were 0.2 eV from measured ones on average."}, "notes": ["Only the nearest neighbours are listed, so longer bonds may be left out.", "The remaining notes are on the crystal's structure and ground state.", "The gap in r²SCAN is typically 20 to 30% too narrow, by our tests."], "caution": "Some of these results are doubtful; see the notes after them.", "structure": {"cell": {"a": 5.155, "c": 33.952}, "sites": [["Ba", "6a", 0, 0, 0.25], ["Hf", "6b", 0, 0, 0], ["B", "12c", 0, 0, 0.1312], ["O", "36f", 0.0334, 0.4593, 0.2971]], "relaxed_in": "r²SCAN", "starting_structure": "a measured one from the Crystallography Open Database"}, "values": {"host_band_gap_eV": 8.68, "stable_charges": [2, 0, -1, -2], "further_charges_may_be_stable": true, "transition_levels": [{"charges": "+2/0", "above_valence_band_eV": 5.25, "below_conduction_band_eV": 3.43}, {"charges": "0/-1", "above_valence_band_eV": 7.0, "below_conduction_band_eV": 1.68}, {"charges": "-1/-2", "above_valence_band_eV": 7.5, "below_conduction_band_eV": 1.18}]}, "ground_state": {"method": "r²SCAN", "program": "our DFT code", "energy_above_hull_meV_per_atom": 0, "magnetic_order": "none"}, "notes_on_the_results": {"notes": ["Charges from +2 to −4 were calculated, in a supercell of 80 atoms whose images lie 10.3 Å apart. There, at one mean-value k-point, away from Γ, VASP relaxed 15 defect structures with PBEsol, and then, with r²SCAN, the best at each charge that the defect held. A relaxation stops, often at its first step in the second functional, once it is predicted to gain under 4 meV more in the first or 8 meV in the second, and that gain is counted. One that runs out of steps may have up to 50 meV left. The size correction (after Kumagai and Oba) uses a static permittivity of 11.3 to 12.9 by axis. Of two sites it is on the one that is lowest at a charge of +2, by 0.02 eV in PBEsol. Its other charges were started only there, and on another site its levels may differ.", "VASP then ran DD-RSH-CAM on seven of the defect's structures and on the perfect cell, with the atoms held. Those are the states that were stable in r²SCAN or might become so, and the hybrid hasn't tested any other charge. The valence-band top is the perfect cell's highest level, moved by r²SCAN's step from its k-point to the true top, and the gap of 8.7 eV is DD-RSH-CAM's by our DFT code. These values leave out spin–orbit coupling, which narrows the ground state's gap by 0.02 eV. DD-RSH-CAM's share of exact exchange falls from 100% at short range to 31% at long range, which is the inverse of the crystal's electronic permittivity, and is half way between at 0.3 Å. Where a band edge is made of d levels whose shell isn't full, DD-RSH-CAM's gap can be far too wide: by 1 to 3 eV in the monoxides from MnO to NiO (Liu et al., 2020, J. Phys.: Condens. Matter 32, 015502). In our tests it is 0.7 eV too wide in TiO₂, whose shell is empty, and in LiCoO₂, whose cobalt has no moment, it is 6.5 eV where HSE06 gives 4.2.", "The study in r²SCAN has these doubts. A charge more negative than −2 would be unusual for this defect, and isn't counted. Whether a charge more negative than −2 is stable isn't known, since that turns on an energy that this method can't give. The hybrid ran only on its structures, so a level beside a charge of −3 isn't settled here either.", "As the Fermi level rises through the gap, the defect's charge seems to go from +2 to 0, then −1, then −2, then −4. (+2/0) lies 5.25 eV above the valence-band top and 3.43 eV below the conduction-band bottom. It takes more than one electron at once (negative U), and there the charge +1 lies 0.55 eV higher. (0/−1) lies 7.00 eV above the valence-band top and 1.68 eV below the conduction-band bottom. (−1/−2) lies 7.50 eV above the valence-band top and 1.18 eV below the conduction-band bottom. (−2/−4) isn't settled, and came out 8.00 eV above the valence-band top and 0.68 eV below the conduction-band bottom. It takes more than one electron at once, but there the charge −3 lies 0.07 eV higher, so near that a negative U isn't shown.", "Counting from the valence-band top, the study from r²SCAN's energies, in HSE06's gap of 6.6 eV, has (+2/0) at 3.60 eV; (0/−1) at 5.37 eV; (−1/−2) at 5.90 eV; (−2/−3) at 6.27 eV; (−3/−4) at 6.34 eV. That puts (+2/0) 3.00 eV, (0/−1) 1.22 eV, (−1/−2) 0.70 eV, (−2/−3) 0.33 eV and (−3/−4) 0.25 eV below HSE06's conduction-band bottom. Not all of that study's levels are settled.", "At a charge of +2, one B atom nearby moves 1.1 Å away from the site, and then has 3 O at 1.33 to 1.47 Å. At a charge of 0, its nearest B (at first 1.37 Å away) moves about 0.3 Å inwards. At a charge of −1, with one unpaired electron and 48% of the atoms' spin on one Hf, its nearest B (at first 1.37 Å away) moves about 0.3 Å inwards. At a charge of −2, its nearest B (at first 1.37 Å away) moves about 0.3 Å inwards. At a charge of −4, its nearest B (at first 1.37 Å away) moves about 0.2 Å inwards.", "At a charge of 0, DD-RSH-CAM leaves a force of 0.8 eV/Å, net of any in the perfect cell, on an atom, so that state might gain up to some tenths of an eV by relaxing.", "At a charge of −4 the defect has more electrons than its kind usually holds. The extra electrons may be trapped on the host's atoms beside it, and no run shows whether they would be lower if trapped far away.", "In the study in r²SCAN, the last electron at a charge of −2 is bound hardly more deeply, if at all, than one that traps itself in the perfect crystal, which gains 0.84 eV with its self-interaction avoided. So it may belong or pass to the host, and that charge may not be stable.", "The remaining notes are on the crystal's structure and ground state.", "The crystal's relaxation began in space group R3c with 20 atoms in the primitive cell, and ended within 0.03 Å of the higher symmetry of space group R-3c."]}, "run_times": {"this_property": ["Our DFT code, r²SCAN DFPT permittivity and Born charges with their ground state (20 atoms, 49 k-points, further k-points of its own for the field's response): 38 s on 4 vCPUs (Intel Xeon 6975P-C).", "Our DFT code, RPA@r²SCAN dielectric matrix at one q-point with its ground state (20 atoms, 4 k-points, 1,086 empty bands, 150 eV screening cutoff): 21 s on 16 vCPUs (AMD EPYC).", "Our DFT code, DD-RSH-CAM single point (20 atoms, 25 k-points): 43 s on 16 vCPUs (AMD EPYC).", "Our DFT code, DD-RSH-CAM's screened stand-in single point with band energies (20 atoms, 25 k-points, bands at 1 k-point): 61 s on 16 vCPUs (AMD EPYC).", "Our DFT code, r²SCAN single point, 2 runs (20 atoms): 16 s (49 k-points) and 29 s (196 k-points) on 4 vCPUs (Intel Xeon).", "Our DFT code, HSE06 single point with band energies (20 atoms, 25 k-points, bands at 1 k-point): 49 s on 16 vCPUs (AMD EPYC).", "Our DFT code, r²SCAN single point with band energies (20 atoms, 100 k-points, bands at 4 k-points): 16 s on 4 vCPUs (AMD EPYC).", "Our DFT code, r²SCAN DFPT Γ-point phonons, permittivity and Born charges with their ground state (20 atoms, 49 k-points, further k-points of its own for the field's response): 3.3 min on 4 vCPUs (Intel Xeon 6975P-C).", "pydefect, finite-size charge corrections, 25 runs: 2 to 3 s each on 4 vCPUs, summing to 53 s.", "Its runs, timed or not, include those on the perfect crystal, and the semilocal search for the defect's structures."]}}